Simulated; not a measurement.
{"formula": "Mg6AlO8", "space_group": "Fm-3m", "property": "magnetic ground state among collinear orders", "method": {"name": "r²SCAN", "program": "dft", "known_error": "On oxides and halides that come out as metals without a U in our tests, it told rightly whether a magnet has a net moment or is an antiferromagnet in 25 of 44, and gave moments to 32 of 38 that have no magnetic order. Its competing phases and elements may have used one too. Put on one zero, their energies agreed within 0.13 meV per atom in nine of ten, but about one magnetic run in fifty ended in another state."}, "notes": ["The moments are spins alone, and a site's is that within a sphere whose radius is about 0.4 of its atom's shortest bond.", "A label such as O1 counts that element's sites, in the structure's order.", "Without a U, r²SCAN can turn an insulating oxide or halide with moments into a metal.", "r²SCAN can give a metal moments that are too large, or that the real one lacks, and can choose the wrong order."], "caution": "Some of these results are doubtful; see the notes after them.", "values": {"magnetic_order": "ferromagnetic", "kind_of_order_is_decided_in_this_method": false, "net_moment_μB_per_formula_unit": 0.99, "magnetisation_T": 0.079, "site_moments_μB": {"O1": 0.08, "O2": 0.13}, "spin_polarisation_at_fermi_level_percent": -74, "list_of_orders": [{"order": "parallel spins", "energy_meV_per_magnetic_atom": 0}, {"order": "no moments", "energy_meV_per_magnetic_atom": 2.3}]}, "structure": {"cell": {"a": 8.354}, "sites": [["Mg", "24d", 0, 0.25, 0.25], ["Al", "4a", 0, 0, 0], ["O", "8c", 0.25, 0.25, 0.25], ["O", "24e", 0.2283, 0, 0]], "relaxed_in": "r²SCAN", "starting_structure": "a calculated one from the Alexandria database"}, "ground_state": {"method": "r²SCAN", "program": "dft", "energy_above_hull_meV_per_atom": 111}, "notes_on_the_results": {"notes": ["By their coarse meshes of k-points, the list's energies can be several meV off.", "The polarisation is averaged over about 0.1 eV, and is negative since it favours the minority spin.", "The magnetic order is undecided, since no order with opposed spins was tried. The values are for parallel spins.", "This is the lowest state found from two collinear starts. The list's distances and energies, per O, are from rougher runs with fewer k-points, on the structure relaxed from parallel spins. With the full k-points, and relaxed only where that promised a gain, the best other state lies 2.1 meV per O higher.", "The ground state's Fermi level lies about 0.2 eV below a gap of about 6.0 eV, with 1 hole between them for every 15 atoms. The majority spin has a gap of 6.25 eV, with the Fermi level within 0.05 eV of its lower edge."]}}